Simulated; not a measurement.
{"formula": "Cd2SnGeAs4", "space_group": "I-4", "property": "effective masses", "method": {"name": "r²SCAN+rVV10 without spin–orbit coupling or phonons, as the bare bands' conductivity masses, averaged over each edge's carriers at 300 K", "program": "The DFT code and BoltzTraP2 26.3.1", "known_error": "Our tests don't cover masses that fail their checks, or that are from a gap under 0.1 eV."}, "notes": ["Carrier masses, by BoltzTraP2 on the DFT code's bands in r²SCAN+rVV10 without spin–orbit coupling, whose gap is 0.07 eV. They are averaged over the carriers in all of a band edge's valleys at 300 K, with one relaxation time. The figures in these notes are only a guide, and aren't given as values."], "caution": "Some of these results are doubtful; see the notes after them.", "values": {"electron_mass_mₑ": null, "hole_mass_mₑ": null}, "structure": {"cell": {"a": 6.033, "c": 11.619}, "sites": [["Cd", "2a", 0, 0, 0], ["Cd", "2c", 0, 0.5, 0.25], ["Sn", "2b", 0, 0, 0.5], ["Ge", "2d", 0, 0.5, 0.75], ["As", "8g", 0.2338, 0.2639, 0.6306]], "relaxed_in": "r²SCAN+rVV10", "starting_structure": "a calculated one from the Materials Project"}, "ground_state": {"method": "r²SCAN+rVV10", "program": "dft", "energy_above_hull_meV_per_atom": 3, "magnetic_order": "none"}, "notes_on_the_results": {"notes": ["Electrons, whose edge lies at Γ: 0.024 mₑ in the ab plane and 0.016 along c, with a harmonic mean of 0.021. Their density-of-states mass, with all bands and valleys, is 0.017 mₑ. At the edge's own wavevector, the next band lies 1.46 eV higher. Among the states within 0.1 eV of the edge, that vertical distance falls to about 1.37 eV.", "Holes, whose edge lies at Γ: 0.36 mₑ in the ab plane and 0.16 along c, with a harmonic mean of 0.26. Their density-of-states mass, with all bands and valleys, is 0.37 mₑ. At the edge's own wavevector, the next band lies 0.15 eV lower. Among the states within 0.1 eV of the edge, that vertical distance falls to about 0.08 eV.", "With a gap under 0.1 eV the masses are unsure, since a slight error in the levels could close it, or change a light mass greatly.", "The remaining notes are on the crystal's structure and ground state.", "In r²SCAN+rVV10, a gap as narrow as this crystal's is often half the real one, or less."]}, "run_times": {"this_property": ["r²SCAN+rVV10 single point with band energies (8 atoms, 200 k-points, bands at 39 k-points): 41 s on 4 vCPUs (AMD EPYC).", "r²SCAN+rVV10 single point with band energies, 5 runs (8 atoms, 200 k-points): from 30 s (bands at 170 k-points) to 64 s (bands at 265 k-points) on 16 vCPUs, summing to 3.8 min.", "BoltzTraP2, band interpolation and Boltzmann transport (8 atoms, 4 bands, 712 irreducible k-points): 19 s on 4 vCPUs (Intel Xeon).", "Together these used 65 vCPU-minutes."]}}